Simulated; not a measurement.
{"material": "amorphous Si₈₂Al₁₈ oxynitride with 74% N", "family": "silicate glasses and oxynitrides", "design": {"base": "Si", "second": "Al", "second_percent": 18, "third": null, "third_percent": 0, "fourth": null, "fourth_percent": 0, "nitrogen": 74}, "nominal_atomic_percent": {"Al": 7.52, "N": 43.09, "O": 15.14, "Si": 34.25}, "method": "One cell of this glass, which learned potentials quenched from the melt and DFT then relaxed. One cell's values scatter about the glass's. Springs kept the hot anions from pairing. So fast a quench leaves more disorder than a real glass has, and the composition may really crystallise or unmix. VASP then calculated the cells in r²SCAN+rVV10 at one k-point, without spin. A cell counts as relaxed if no force is over 0.15 eV/Å. A learned potential proposes how the ions follow a strain or a field, and directions in which it slides are pinned. That can leave one cell's modulus a fifth too high. The moduli are Voigt's averages, an upper bound. Neighbours are counted within 1.32 times the cation's usual distance to its three nearest anions, and their means are over the cations. The mean bond length averages each kind of bond's median. The formation energy is from the elements' crystals and molecules, whose runs had their own cutoff and k-meshes, with no correction. The electrons' responses are plain r²SCAN's. The spectrum is of independent electrons on a finer mesh, with the empty bands raised by HSE06's shift. Tauc's line is fitted where α is 30,000 to 200,000 per cm, and no gap is given where it ends well below the cells' lowest transitions. The index is at 633 nm, from ε∞ in a finite field, with that spectrum's dispersion.", "check_against_measurements": {"summary": "Against measurements on dense films and bulk glasses of oxides and oxynitrides, this method's mean error, and its root-mean-square error in a change, were: density 1% low and 5% (45 cases); Young's modulus 18% low and 21% (29 cases); index 1% high and 3% (34 cases); dielectric constant κ 3% low and 37% (76 cases); Tauc gap 13% low and 23% (31 cases, and 1 with no value). Over amorphous materials of all sorts, they were 1% high and 2% for 50 bond lengths, and 1% high and 13% for 53 coordination numbers. No formation energy or thermal conductivity was compared.", "properties": {"density": {"bar": "met", "least_change_taken_as_resolved": "12%"}, "Young's modulus": {"bar": "missed, with an error in a change of 21% (23% among films), against a bar of 11% and 64% for predicting no change", "least_change_taken_as_resolved": "26%"}, "refractive index": {"bar": "missed, with an error in a change of 4.1% among films, against a bar of 3.5% and 19% for predicting no change", "least_change_taken_as_resolved": "7%"}, "dielectric constant κ": {"bar": "missed, with an error in a change of 37% (45% among films), against a bar of 15% and 90% for predicting no change", "least_change_taken_as_resolved": "45%"}, "Tauc gap": {"bar": "missed, with an error in a change of 23%, against a bar of 9% and 39% for predicting no change", "least_change_taken_as_resolved": "26%"}, "mean bond length": {"bar": "missed, with an error in a change of 2.7% among films, against a bar of 2% and 22% for predicting no change", "least_change_taken_as_resolved": "4%"}, "mean coordination number": {"bar": "missed, with an error in a change of 13% (15% among films), against a bar of 10% and 69% for predicting no change", "least_change_taken_as_resolved": "17%"}}}, "atoms_in_the_cell": {"Al": 8, "N": 44, "O": 16, "Si": 35}, "density_g_per_cm3": 2.963, "youngs_modulus_gpa": 202.909, "mean_coordination": 4.023, "mean_bond_length_angstrom": 1.751, "formation_energy_ev_per_atom": -1.569, "static_dielectric_constant": 7.882, "refractive_index": 1.917, "tauc_gap_ev": 4.967, "bulk_modulus_gpa": 144.679, "shear_modulus_gpa": 80.122, "electronic_dielectric_constant": 3.586, "hse06_gap_between_levels_at_gamma_ev": 4.71, "failures": [], "structure_from_the_learned_potential": {"cubic_cell_side_angstrom": 10.511, "positions_angstrom": {"Al": [[2.809, 7.744, 1.404], [1.433, 1.847, 1.203], [1.037, 2.71, 8.561], [7.833, 4.613, 9.652], [3.184, 10.434, 9.668], [9.593, 4.546, 7.16], [9.279, 0.319, 1.222], [2.346, 4.166, 2.677]], "N": [[2.264, 8.822, 9.566], [4.689, 10.003, 5.091], [7.162, 2.946, 9.922], [3.731, 0.408, 7.84], [0.295, 1.099, 2.6], [0.613, 3.678, 2.124], [2.118, 7.255, 5.413], [9.178, 9.521, 2.701], [8.839, 2.185, 1.45], [4.385, 4.381, 3.584], [7.005, 6.108, 10.428], [8.764, 0.326, 7.903], [8.591, 7.257, 2.118], [5.712, 2.686, 1.693], [1.981, 4.456, 4.536], [2.605, 6.197, 2.678], [4.62, 0.323, 0.379], [0.211, 8.987, 6.849], [0.325, 4.391, 8.406], [0.044, 6.804, 3.805], [6.51, 9.235, 3.644], [3.96, 5.309, 6.263], [6.73, 9.6, 6.609], [4.666, 7.217, 4.492], [2.776, 3.217, 7.94], [8.479, 8.073, 8.129], [4.234, 7.455, 10.405], [6.658, 4.0, 5.642], [9.74, 9.622, 10.283], [0.267, 7.164, 9.141], [6.859, 9.993, 9.275], [9.003, 3.039, 4.083], [4.224, 2.554, 5.743], [3.956, 8.123, 7.292], [9.228, 4.924, 0.35], [5.388, 4.442, 8.183], [10.008, 6.259, 6.545], [7.037, 1.361, 5.153], [0.924, 8.078, 1.326], [2.764, 6.003, 8.564], [6.468, 8.544, 1.098], [5.286, 5.928, 1.896], [6.127, 1.855, 7.618], [9.798, 0.608, 5.286]], "O": [[3.039, 2.618, 1.679], [2.03, 0.818, 0.005], [9.117, 2.923, 6.611], [7.946, 4.873, 7.901], [0.544, 2.722, 10.326], [8.426, 8.034, 5.358], [2.372, 9.955, 5.886], [4.444, 2.706, 9.873], [3.802, 8.742, 2.523], [6.541, 6.706, 6.734], [0.758, 1.238, 7.621], [0.806, 9.267, 4.095], [7.228, 0.511, 1.063], [1.417, 5.223, 0.166], [7.172, 4.4, 2.829], [8.301, 5.646, 4.662]], "Si": [[3.573, 4.1, 5.098], [3.742, 6.986, 5.967], [5.783, 2.937, 8.959], [5.704, 7.012, 0.585], [1.611, 6.153, 4.182], [8.545, 9.534, 9.062], [10.208, 0.182, 6.977], [7.48, 8.071, 6.737], [3.66, 4.724, 7.871], [4.248, 6.13, 3.226], [7.78, 4.213, 4.306], [6.105, 10.025, 0.295], [4.778, 8.824, 3.805], [9.882, 2.627, 2.688], [3.822, 9.735, 6.592], [3.538, 1.94, 7.208], [1.157, 5.685, 9.098], [3.352, 7.612, 8.938], [10.054, 7.57, 7.648], [10.278, 10.464, 3.772], [7.25, 2.218, 0.949], [0.215, 4.188, 0.539], [5.975, 2.454, 5.975], [10.202, 7.906, 2.486], [8.759, 1.952, 5.37], [5.625, 4.259, 2.382], [8.327, 6.168, 0.923], [9.383, 6.731, 5.065], [7.029, 0.344, 7.796], [6.531, 5.104, 7.025], [7.581, 8.683, 2.438], [4.379, 1.97, 0.835], [1.35, 8.773, 5.583], [6.407, 10.233, 5.058], [0.652, 8.536, 10.196]]}}, "structure_relaxed_by_dft": {"cubic_cell_side_angstrom": 10.509, "positions_angstrom": {"Al": [[2.809, 7.749, 1.409], [1.43, 1.854, 1.21], [1.041, 2.711, 8.565], [7.833, 4.608, 9.653], [3.182, 10.438, 9.659], [9.59, 4.542, 7.169], [9.265, 0.315, 1.225], [2.359, 4.17, 2.674]], "N": [[2.257, 8.827, 9.541], [4.691, 10.007, 5.091], [7.161, 2.942, 9.927], [3.731, 0.409, 7.84], [0.302, 1.101, 2.608], [0.623, 3.672, 2.125], [2.118, 7.255, 5.407], [9.177, 9.52, 2.704], [8.829, 2.17, 1.475], [4.382, 4.381, 3.579], [7.009, 6.11, 10.419], [8.768, 0.323, 7.904], [8.596, 7.268, 2.102], [5.709, 2.667, 1.706], [1.98, 4.463, 4.532], [2.597, 6.199, 2.676], [4.623, 0.321, 0.367], [0.208, 8.988, 6.846], [0.33, 4.395, 8.414], [0.036, 6.804, 3.8], [6.511, 9.24, 3.64], [3.962, 5.305, 6.258], [6.731, 9.6, 6.607], [4.664, 7.216, 4.484], [2.78, 3.213, 7.945], [8.48, 8.069, 8.128], [4.224, 7.461, 10.413], [6.654, 3.999, 5.64], [9.74, 9.614, 10.288], [0.269, 7.163, 9.14], [6.858, 9.988, 9.272], [9.008, 3.044, 4.09], [4.218, 2.553, 5.746], [3.954, 8.122, 7.285], [9.218, 4.905, 0.366], [5.388, 4.443, 8.182], [10.003, 6.254, 6.543], [7.045, 1.36, 5.154], [0.936, 8.091, 1.329], [2.769, 6.003, 8.564], [6.465, 8.538, 1.1], [5.284, 5.916, 1.885], [6.128, 1.853, 7.619], [9.801, 0.611, 5.287]], "O": [[3.04, 2.63, 1.68], [2.044, 0.831, 0.011], [9.126, 2.923, 6.621], [7.942, 4.869, 7.902], [0.545, 2.722, 10.324], [8.419, 8.029, 5.355], [2.372, 9.956, 5.877], [4.451, 2.725, 9.892], [3.804, 8.745, 2.523], [6.536, 6.704, 6.735], [0.773, 1.24, 7.62], [0.8, 9.257, 4.092], [7.231, 0.5, 1.063], [1.414, 5.23, 0.17], [7.173, 4.382, 2.819], [8.29, 5.651, 4.642]], "Si": [[3.567, 4.095, 5.098], [3.743, 6.984, 5.961], [5.782, 2.938, 8.96], [5.705, 7.009, 0.582], [1.6, 6.153, 4.181], [8.547, 9.527, 9.064], [10.212, 0.185, 6.979], [7.476, 8.071, 6.739], [3.661, 4.723, 7.866], [4.245, 6.131, 3.216], [7.774, 4.212, 4.304], [6.105, 10.016, 0.291], [4.78, 8.829, 3.807], [9.886, 2.63, 2.693], [3.82, 9.739, 6.592], [3.512, 1.932, 7.196], [1.162, 5.689, 9.099], [3.351, 7.614, 8.931], [10.054, 7.568, 7.646], [10.28, 10.466, 3.773], [7.248, 2.213, 0.956], [0.215, 4.187, 0.542], [5.971, 2.448, 5.973], [10.206, 7.915, 2.488], [8.763, 1.958, 5.377], [5.622, 4.249, 2.377], [8.327, 6.164, 0.92], [9.376, 6.725, 5.063], [7.032, 0.346, 7.793], [6.524, 5.1, 7.021], [7.58, 8.68, 2.437], [4.372, 1.96, 0.838], [1.35, 8.768, 5.585], [6.409, 10.234, 5.058], [0.657, 8.534, 10.192]]}}, "run_times": ["melt and quench on the learned potential PET-MAD-S 1.6 (with VASP's single points, to correct its pressure), 6 runs (98 to 103 atoms): 6,496 to 8,122 s each on 4 vCPUs (AMD EPYC).", "r²SCAN+rVV10 relaxation in VASP, 6 runs (98 to 103 atoms): 198 to 329 s each on 16 vCPUs (AMD EPYC, Intel Xeon).", "r²SCAN response to a field in VASP, 4 runs (98 to 103 atoms): 433 to 1,147 s each on 16 vCPUs (AMD EPYC, Intel Xeon).", "r²SCAN+rVV10 force constants in VASP, 4 runs (98 to 103 atoms): 408 to 1,226 s each on 16 vCPUs (AMD EPYC).", "r²SCAN+rVV10 elastic constants in VASP, 6 runs (98 to 103 atoms): 571 to 1,103 s each on 16 vCPUs (AMD EPYC, Intel Xeon).", "HSE06 levels in VASP, 4 runs (98 to 103 atoms): 82 to 128 s each on 16 vCPUs (AMD EPYC, Intel Xeon).", "r²SCAN optical spectrum in VASP, 4 runs (98 to 103 atoms): 306 to 576 s each on 16 vCPUs (AMD EPYC, Intel Xeon)."]}